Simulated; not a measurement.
{"formula": "Ba2Ni2Ag", "space_group": "Immm", "property": "optical response and colour of a metal", "method": {"name": "r²SCAN", "program": "dft", "known_error": "In our tests on 21 metals, its reflectance near 633 nm missed the measured one by 4 percentage points in the median, but by 19 to 28 in copper, TiN and AuAl₂, and in an earlier test by 38 in VN."}, "notes": ["The spectrum is that of independent particles, without local fields or spin–orbit coupling. The free electrons' damping isn't calculated, but taken as 0.1 eV. The transitions between bands are smeared by 0.1 eV, and their lifetimes, which would smooth peaks and dips, are left out.", "A reflectance is a flat surface's at normal incidence, and the colour is that of its mirror reflection in daylight. They and ε are means over polarisations. The film is free-standing and has that mean ε, and the sunlight is AM1.5G. The sphere is far smaller than the wavelength, and a value for a range is a mean over photon energy. The dip is the lowest clear local minimum from 390 to 750 nm, and its place is only rough.", "r²SCAN puts the filled d bands of Ag too high, so any transitions from them begin too low, in a true metal by some tenths of an eV.", "The lowest plasmon is taken as the first energy at which ε₁ rises through zero with an ε₂ under 2, or under 5 if that zero is sharp. The strongest peak of energy loss can lie far higher. Over 8 eV ε₁ often grazes zero, so the plasmon can be many eV wide, and another zero could have counted. Its energy hasn't been tested against measurement."], "structure": {"cell": {"a": 4.706, "b": 5.578, "c": 9.46}, "sites": [["Ba", "4i", 0, 0, 0.3076], ["Ni", "4g", 0, 0.2183, 0], ["Ag", "2b", 0, 0.5, 0.5]], "relaxed_in": "r²SCAN", "starting_structure": "a guess, made by putting other elements into a structure that a learned potential had relaxed, and scaling its cell"}, "values": {"unscreened_plasma_energy_of_free_electrons_eV": 2.94, "least_unscreened_plasma_energy_over_polarisations_eV": 1.73, "polarisation_of_plasmon_and_onset": "along b", "lowest_plasmon_eV": 8.52, "interband_onset_eV": null, "reflectance_percent": {"450 nm": 52, "550 nm": 50, "633 nm": 49, "650 nm": 49}, "permittivity_at_633_nm": {"ε1": 1.4, "ε2": 16}, "dip_in_reflectance": {"wavelength_nm": 600, "reflectance_percent": 49}, "interband_ε2": {"0.5 eV": 33, "0.75 eV": 29, "1 eV": 24, "1.25 eV": 22, "1.5 eV": 18, "2 eV": 16, "3 eV": 9.8, "5 eV": 4.4}, "colour_CIELAB": {"L*": 76, "a*": -1, "b*": -1, "C*": 2}, "sunlight_absorbed_by_an_opaque_piece_percent": 47, "daylight_through_a_10_nm_film_percent": 28, "width_of_hyperbolic_range_eV": 0.0, "absorption_of_a_small_sphere_in_water_um2_per_um3": {"400 to 700 nm": 19, "700 to 1350 nm": 6.1}, "mean_interband_ε2_from_800_to_2500_nm": 25}, "ground_state": {"method": "r²SCAN", "program": "dft", "energy_above_hull_meV_per_atom": 166, "magnetic_order": "none"}, "notes_on_the_results": {"notes": ["The free electrons' plasma energy is 2.94 eV (3.3 along a, 3.5 along b and 1.7 along c). The plasmon is given for light polarised along b, where the crystal conducts best. That polarisation's ε₁ first rises through zero at 1.09 eV, but with an ε₂ of 22 that is too damped to count as a plasmon. The lowest zero that is sharp, or has little loss, is the plasmon at 8.52 eV. By axis, the lowest plasmons are: 7.94 eV (a zero at 0.61 eV is too damped) along a, none under 8 eV (a zero at 1.09 eV is too damped) along b and none under 8 eV (a zero at 0.27 eV is too damped) along c.", "Up to 8 eV, the mean ε₂ of the transitions between bands has a local peak of 36 at 0.6 eV. For light polarised along b, the ε₂ of the transitions between bands is already over 1 at 0.3 eV, the lowest energy that is looked at, so no onset is given. A clear window, in which it stays under 1 just above the plasmon, is looked for only where the plasmon lies under 5 eV.", "At 633 nm, by axis, ε is −0.37 + 16i along a, −0.63 + 15i along b and 5.3 + 17i along c. Depending on the polarisation, it reflects 51% along a, 50% along b and 47% along c, a contrast of 4 points.", "Between 0.5 and 5 eV, a small sphere of it in water absorbs with its most prominent peak at 4.44 eV, where its cross-section for each volume is 110 μm² per μm³ and ε is −2.5 + 3.0i for the polarisation that absorbs most. The sphere's plasmon needs ε₁ near −3.5 and a small ε₂.", "From 0.3 eV, the lowest energy that is looked at, to 2.97 eV, ε₁ is negative for one polarisation and positive for another, and that is the widest of several such stretches. But to count as hyperbolic it has to be larger in size than ε₂ in both, and no such range is 0.05 eV wide. Within that stretch it comes nearest at 0.42 eV, where ε is −13 + 56i along a, −20 + 40i along b and 12 + 25i along c."]}, "run_times": {"this_property": ["r²SCAN single point with independent-particle optics (5 atoms, 576 k-points, 288-point k-mesh for the optics, 93 bands, k·p interpolation between the k-points): 60 s on 4 vCPUs (AMD EPYC)."]}}